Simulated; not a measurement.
{"formula": "EuPtSb", "space_group": "Pnma", "property": "magnetic ground state among collinear orders", "method": {"name": "r²SCAN", "program": "dft", "known_error": "On compounds whose moments are Eu's in our tests, it told rightly whether a magnet has a net moment or is an antiferromagnet in 40 of 65, gave a net moment to 25 of the 51 antiferromagnets, and gave moments to all 6 that have no magnetic order. Its competing phases and elements may have used one too. Put on one zero, their energies agreed within 0.13 meV per atom in nine of ten, but about one magnetic run in fifty ended in another state."}, "notes": ["The moments are spins alone, and a site's is that within a sphere whose radius is about 0.4 of its atom's shortest bond.", "The values with spin–orbit coupling rest on a further run, with no atom moved and the spins started along c. All the others leave it out.", "r²SCAN puts Eu's filled 4f levels too high, which narrows the gap of a compound of divalent Eu or closes it, and its volume can be 5% too small. It also binds trivalent Eu too weakly, by about 0.6 eV for each Eu atom beyond its usual error, in our test against measurement.", "r²SCAN can choose the wrong magnetic order in a metal."], "caution": "Some of these results are doubtful; see the notes after them.", "structure": {"cell": {"a": 7.583, "b": 4.659, "c": 7.94}, "sites": [["Eu", "4c", 0.0089, 0.25, 0.1977], ["Pt", "4c", 0.3041, 0.25, 0.9156], ["Sb", "4c", 0.1861, 0.25, 0.5907]], "relaxed_in": "r²SCAN", "starting_structure": "a calculated one from the Materials Project"}, "values": {"magnetic_order": "antiferromagnetic", "kind_of_order_is_decided_in_this_method": true, "net_moment_μB_per_formula_unit": 0.0, "site_moments_μB": {"Eu": [6.75, -6.75], "Pt": [0.05, -0.05]}, "with_spin_orbit": {"sizes_of_spin_moments_μB": {"Eu": 6.7}}, "without_it_on_the_same_k_points": {"sizes_of_spin_moments_μB": {"Eu": 6.74}}, "list_of_orders": [{"order": "the ground state's order (spins opposed in half of the Eu–Eu pairs at 3.88 Å and none at 3.91 Å)", "energy_meV_per_magnetic_atom": -12.8}, {"order": "spins opposed in none of the Eu–Eu pairs at 3.88 Å and half at 3.91 Å", "energy_meV_per_magnetic_atom": -12.0}, {"order": "spins opposed in half of the Eu–Eu pairs at 3.88 Å and half at 3.91 Å", "energy_meV_per_magnetic_atom": -11.5}, {"order": "spins opposed in all of the Eu–Eu pairs at 3.88 Å and none at 3.91 Å", "energy_meV_per_magnetic_atom": -9.1}, {"order": "parallel spins", "energy_meV_per_magnetic_atom": 0}]}, "ground_state": {"method": "r²SCAN", "program": "dft", "energy_above_hull_meV_per_atom": 0}, "notes_on_the_results": {"notes": ["By their coarse meshes of k-points, the list's energies can be several meV off.", "Only estimates put some other structures of this formula higher, so one may still be lower. They rest on stored DFT results in the DFT code's r²SCAN.", "Spins are opposed in half of the Eu–Eu pairs at 3.88 Å and in none at 3.91 Å. The spins form (101) layers 2.2 to 3.3 Å apart, two up and two down.", "This is the lowest state found from ten collinear starts. The list's distances and energies, per Eu, are from rougher runs with fewer k-points, on the structure relaxed from parallel spins. With the full k-points, and relaxed only where that promised a gain, this state lies 13.1 meV per Eu below parallel spins. Relaxing this order promised next to no gain, so its structure is the one to which the parallel start relaxed. The list leaves out further states, from −8.5 up.", "Spin–orbit coupling takes the ground state's density of states at the Fermi level from 0.76 to 1.12 per eV per atom. So large a change may come from a sharp peak, and is then unreliable."]}}